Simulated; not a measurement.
{"formula": "Zn7P10", "space_group": "Fdd2", "property": "point defect", "of": {"defect": "O on P's site", "site": ["P", "16b", 0.0798, 0.2482, 0.2149]}, "method": {"name": "HSE06 supercell at one k-point, with the atoms held where r²SCAN left them after a search in PBEsol, and corrected for its size", "program": "VASP 6.6.1, with our DFT code for the band gap and the permittivities, and pydefect 0.10.1 for the correction"}, "notes": ["Only the nearest neighbours are listed, so longer bonds may be left out.", "The remaining notes are on the crystal's structure and ground state.", "The gap in r²SCAN is typically 20 to 30% too narrow, by our tests."], "values": {"host_band_gap_eV": 2.12, "stable_charges": [1, -1], "transition_levels": [{"charges": "+1/-1", "above_valence_band_eV": 1.59, "below_conduction_band_eV": 0.53}]}, "structure": {"cell": {"a": 21.507, "b": 26.074, "c": 4.36}, "sites": [["Zn", "8a", 0, 0, 0], ["Zn", "16b", 0.0002, 0.2019, 0.4709], ["Zn", "16b", 0.1117, 0.2896, 0.6666], ["Zn", "16b", 0.1204, 0.4226, 0.2698], ["P", "16b", 0.036, 0.1376, 0.821], ["P", "16b", 0.0416, 0.0611, 0.6375], ["P", "16b", 0.0439, 0.4402, 0.8615], ["P", "16b", 0.0497, 0.3696, 0.5967], ["P", "16b", 0.0798, 0.2482, 0.2149]], "relaxed_in": "r²SCAN", "starting_structure": "a calculated one from the Materials Cloud three-dimensional crystals database, as copied in the data set Massive Atomic Diversity"}, "ground_state": {"method": "r²SCAN", "program": "our DFT code", "energy_above_hull_meV_per_atom": 71, "magnetic_order": "none"}, "notes_on_the_results": {"notes": ["Charges from +1 to −1 were calculated, in a supercell of 102 atoms whose images lie 12.6 Å apart. There, at one mean-value k-point, away from Γ, VASP relaxed 13 defect structures with PBEsol, and then, with r²SCAN, the best at each charge that the defect held. A relaxation stops, often at its first step in the second functional, once it is predicted to gain under 4 meV more in the first or 8 meV in the second, and that gain is counted. One that runs out of steps may have up to 50 meV left. The size correction (after Kumagai and Oba) uses a static permittivity of 18 to 20 by axis. Of three sites it is on the one that is lowest at a charge of +1, by 0.11 and 0.26 eV in PBEsol. Its other charges were started only there, and on another site its levels may differ. Of the five sites that P has, only three were calculated.", "VASP then ran HSE06 on three of the defect's structures and on the perfect cell, with the atoms held. Those are the states that were stable in r²SCAN or might become so, and the hybrid hasn't tested any other charge. The valence-band top is the perfect cell's highest level, moved by r²SCAN's step from its k-point to the true top, and the gap of 2.1 eV is HSE06's by our DFT code.", "As the Fermi level rises through the gap, the defect's charge goes from +1 to −1. (+1/−1) lies 1.59 eV above the valence-band top and 0.53 eV below the conduction-band bottom. It takes more than one electron at once (negative U), and there the charge 0 lies 0.29 eV higher.", "Counting from the valence-band top, the study from r²SCAN's energies, in the same gap, has (+1/−1) at 1.49 eV.", "At a charge of +1, it has 4 Zn at 2.03 to 2.19 Å, where P had 5 Zn at 2.35 to 2.71 Å (of which 1 Zn is now 3.86 Å away), and lies 0.3 Å off the site, and one Zn atom has moved 0.8 Å away from the defect's site. At a charge of −1, it has 4 Zn at 1.94 to 2.31 Å, where P had 5 Zn at 2.35 to 2.71 Å (of which 1 Zn is now 3.54 Å away), and lies 0.7 Å off the site, and one Zn atom has moved 1.3 Å towards the defect's site."], "on_the_method": {"known_error": "Twenty donors' levels were 0.13 eV from measured ones on average, but the eight deeper than 0.1 eV were 0.3 off and the worst 1.2."}}, "run_times": {"this_property": ["Our DFT code, r²SCAN single point (34 atoms, 24 k-points): 27 s on 4 vCPUs (AMD EPYC).", "Our DFT code, HSE06 single point with band energies (34 atoms, 24 k-points, bands at 4 k-points): 5.6 min on 32 vCPUs (AMD EPYC).", "Our DFT code, r²SCAN single point with band energies (34 atoms, 40 k-points, bands at 4 k-points): 17 s on 16 vCPUs (AMD EPYC).", "Our DFT code, r²SCAN DFPT Γ-point phonons, permittivity and Born charges with their ground state (34 atoms, 36 k-points, 243-point k-mesh for the density and further k-points of its own for the field's response): 6.6 min on 16 vCPUs (AMD EPYC).", "pydefect, finite-size charge corrections, 14 runs: 2 to 3 s each on 4 vCPUs (AMD EPYC), summing to 34 s.", "Its runs, timed or not, include those on the perfect crystal, and the semilocal search for the defect's structures."]}}